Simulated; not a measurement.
{"material": "amorphous Be₀.₈Si₀.₂O₁.₂ on GaN", "family": "amorphous insulators on GaN and silicon carbide", "design": {"channel": "GaN", "host": "Be", "guest": "Si", "share": 0.2, "nitrogen": 0}, "what": "one cell of amorphous Be₀.₈Si₀.₂O₁.₂", "formula": "Be52O78Si13", "method": "Quenched from the melt with the learned potential PET-MAD, which also gave the vibrations, and relaxed with its cell in r²SCAN (our DFT code). The gap with vibrations is from one snapshot, so its difference from the gap at rest is noisy. A gap is at Γ. It passes over one filled level for every 20 anions, and up to as many empty ones that are spread over fewer than ten atoms. The optical permittivity is from r²SCAN in VASP.", "check_against_measurements": {"summary": "Barriers for holes were compared with 18 photoemission values from three groups, mostly of simple oxides on GaN. A change of insulator within one group's values was 0.63 eV off, against 1.03 eV for predicting no change, but among the metal oxides alone it was hardly better than predicting no change. Barriers for electrons failed the same check (1.6 eV off, no better than no change), and oxynitrides, the interface's own dipole and the other properties are unchecked.", "properties": {"barrier for holes": {"bar": "missed, with an error in a change of 0.63 eV, where 0.5 was allowed and predicting no change gives 1.03", "least_change_taken_as_resolved": "0.65 eV"}}, "failed": {"barrier for electrons": "an error in a change of 1.63 eV, against a bar of 0.50 and 1.60 for predicting no change"}}, "known_limit": "Against 12 measured cases on GaN and SiC, ten of this method's conduction edges were within about 0.8 eV, as often high as low. MgO's was about 3 eV too low, and that of an oxide of Al and Ti 1.5 eV too high. So a change in the barrier for electrons between insulators was no better than predicting none.", "caveats": ["By our own rule, a cell is partly crystallised if its cations' strongest Bragg peak is over half a perfect crystal's. Glassy ones have 0.15 to 0.4 of it, and some lie between.", "The hybrid's gaps of these glasses can miss those of real films by about 2 eV either way. Silica's is 9.9 eV against a measured 8.9 (Afanas'ev and Stesmans, 2000), and MgO's barriers on GaN are 2.3 eV for holes and 0.1 for electrons, against a measured 1.2 and 2.8 (Supardan and colleagues, 2019)."], "quench_ps": 14.7, "partly_crystallised": false, "density_g_cm3": 2.258, "optical_permittivity_zz": 2.404, "gap_ev": {"r2scan": 5.322, "hse06": 6.431, "dielectric_dependent_pbe0": 8.842, "dielectric_dependent_pbe0_with_vibrations": 8.288}, "cations": {"Be": {"anions_around": 3.481, "median_bond_angstrom": 1.603}, "Si": {"anions_around": 4.0, "median_bond_angstrom": 1.638}}, "largest_force_left_ev_angstrom": 0.055, "structure_from_learned_potential": {"lattice_angstrom": [[11.546, 0.0, 0.0], [0.0, 11.546, 0.0], [0.0, 0.0, 11.546]], "sites_fractional": [["O", 0.6798, 0.8927, 0.1982], ["Be", 0.647, 0.2093, 0.4447], ["O", 0.5685, 0.1171, 0.3616], ["O", 0.4625, 0.9779, 0.509], ["O", 0.0099, 0.7026, 0.1107], ["O", 0.5928, 0.5549, 0.5071], ["O", 0.9977, 0.8631, 0.7308], ["Be", 0.6855, 0.621, 0.4156], ["O", 0.7456, 0.3625, 0.6072], ["O", 0.6164, 0.6989, 0.3114], ["O", 0.9773, 0.328, 0.3678], ["O", 0.7291, 0.6397, 0.8948], ["O", 0.7332, 0.3732, 0.198], ["Be", 0.6431, 0.4179, 0.5288], ["O", 0.4284, 0.7054, 0.4405], ["O", 0.0855, 0.332, 0.1639], ["Be", 0.0711, 0.7887, 0.6364], ["O", 0.766, 0.1258, 0.1786], ["Be", 0.5153, 0.7697, 0.3592], ["O", 0.7587, 0.2492, 0.3736], ["O", 0.1404, 0.1103, 0.6979], ["Be", 0.6063, 0.6116, 0.9687], ["Be", 0.0005, 0.1024, 0.9875], ["O", 0.2269, 0.5567, 0.8004], ["O", 0.2577, 0.089, 0.4959], ["Be", 0.278, 0.8392, 0.7378], ["Be", 0.9458, 0.0167, 0.4045], ["Be", 0.9943, 0.627, 0.2141], ["Be", 0.7591, 0.0263, 0.5047], ["Be", 0.7136, 0.3093, 0.8509], ["O", 0.5903, 0.4752, 0.0175], ["Be", 0.2348, 0.0334, 0.7622], ["Be", 0.513, 0.4714, 0.8883], ["Be", 0.4509, 0.9062, 0.7575], ["O", 0.856, 0.9365, 0.5583], ["O", 0.1009, 0.8406, 0.5009], ["O", 0.794, 0.9724, 0.773], ["O", 0.9518, 0.498, 0.2265], ["Be", 0.7415, 0.2377, 0.2441], ["O", 0.8516, 0.0835, 0.9668], ["O", 0.099, 0.745, 0.9033], ["Be", 0.0081, 0.9987, 0.2048], ["Si", 0.6883, 0.7504, 0.1964], ["Be", 0.8844, 0.929, 0.6857], ["Be", 0.8536, 0.6677, 0.349], ["Si", 0.8312, 0.5435, 0.9064], ["Be", 0.6763, 0.9094, 0.784], ["O", 0.3968, 0.6014, 0.6454], ["O", 0.963, 0.1405, 0.4507], ["O", 0.6438, 0.8669, 0.9107], ["O", 0.5774, 0.8968, 0.6988], ["Be", 0.4418, 0.3546, 0.4331], ["Be", 0.8185, 0.4642, 0.2634], ["O", 0.903, 0.9341, 0.1535], ["Be", 0.1744, 0.1506, 0.5806], ["Be", 0.5411, 0.1825, 0.0387], ["Be", 0.1636, 0.6696, 0.8135], ["O", 0.1314, 0.2738, 0.5375], ["Be", 0.3519, 0.0185, 0.5635], ["O", 0.0847, 0.1826, 0.9224], ["O", 0.1974, 0.9172, 0.8228], ["Be", 0.1499, 0.1982, 0.8023], ["Si", 0.7027, 0.4014, 0.0622], ["Be", 0.5483, 0.9158, 0.1886], ["O", 0.173, 0.3376, 0.7552], ["O", 0.9592, 0.5883, 0.8974], ["O", 0.1883, 0.7314, 0.69], ["Si", 0.5519, 0.9587, 0.9695], ["O", 0.5658, 0.3283, 0.474], ["O", 0.383, 0.2596, 0.3607], ["O", 0.0001, 0.6772, 0.5709], ["O", 0.4811, 0.9167, 0.0808], ["Be", 0.2109, 0.1579, 0.9715], ["Be", 0.79, 0.9935, 0.2279], ["Be", 0.7268, 0.7649, 0.9628], ["Be", 0.5514, 0.9882, 0.4083], ["O", 0.6565, 0.922, 0.4763], ["O", 0.2468, 0.1795, 0.0949], ["Si", 0.1376, 0.2014, 0.1756], ["Be", 0.2602, 0.4295, 0.8131], ["O", 0.4438, 0.1946, 0.725], ["Si", 0.4722, 0.2915, 0.817], ["O", 0.3783, 0.4788, 0.4528], ["Si", 0.05, 0.4072, 0.2761], ["Be", 0.567, 0.931, 0.5765], ["Si", 0.1131, 0.3783, 0.6318], ["Be", 0.7483, 0.1352, 0.0442], ["O", 0.515, 0.2141, 0.1644], ["O", 0.8205, 0.9804, 0.3641], ["O", 0.0513, 0.9701, 0.3276], ["O", 0.591, 0.3685, 0.814], ["Si", 0.0707, 0.8763, 0.8562], ["Be", 0.2499, 0.5921, 0.6681], ["Be", 0.0654, 0.228, 0.419], ["Be", 0.4394, 0.6647, 0.7774], ["O", 0.641, 0.7043, 0.0744], ["O", 0.6241, 0.0749, 0.0083], ["O", 0.7081, 0.2781, 0.9925], ["Si", 0.0753, 0.708, 0.4551], ["Be", 0.4094, 0.1168, 0.8437], ["O", 0.8226, 0.722, 0.2226], ["O", 0.0367, 0.1082, 0.1335], ["Be", 0.2265, 0.5081, 0.4452], ["O", 0.7814, 0.5463, 0.3585], ["Be", 0.0091, 0.6781, 0.98], ["O", 0.3921, 0.7852, 0.7825], ["O", 0.996, 0.6798, 0.344], ["Be", 0.2996, 0.7481, 0.414], ["Si", 0.4621, 0.1697, 0.2823], ["O", 0.2751, 0.1283, 0.8586], ["O", 0.5087, 0.6029, 0.8702], ["O", 0.4651, 0.9938, 0.8651], ["O", 0.2067, 0.6552, 0.4394], ["O", 0.794, 0.7263, 0.4625], ["Be", 0.8032, 0.0905, 0.8372], ["O", 0.7587, 0.2036, 0.7778], ["Be", 0.8876, 0.9429, 0.0093], ["O", 0.4679, 0.2134, 0.9347], ["O", 0.1589, 0.1904, 0.3177], ["Be", 0.8832, 0.2368, 0.4054], ["Be", 0.7858, 0.8669, 0.4582], ["O", 0.9742, 0.4027, 0.648], ["O", 0.8461, 0.8115, 0.9987], ["O", 0.3586, 0.0703, 0.2852], ["Be", 0.7322, 0.2226, 0.6483], ["Si", 0.452, 0.5824, 0.5172], ["Si", 0.8423, 0.4449, 0.6736], ["O", 0.1559, 0.4646, 0.3419], ["O", 0.8113, 0.431, 0.8143], ["O", 0.2682, 0.8644, 0.3587], ["O", 0.3874, 0.4029, 0.8447], ["O", 0.0143, 0.9583, 0.9517], ["O", 0.8136, 0.4807, 0.0305], ["O", 0.8133, 0.574, 0.6384], ["Be", 0.1482, 0.9174, 0.398], ["O", 0.7037, 0.1385, 0.5525], ["Be", 0.9033, 0.7926, 0.1244], ["Be", 0.8657, 0.6641, 0.5641], ["Be", 0.3635, 0.9426, 0.3134], ["O", 0.3326, 0.9642, 0.6829], ["Be", 0.2787, 0.1532, 0.3745], ["O", 0.4896, 0.8914, 0.3084], ["O", 0.1862, 0.4914, 0.5839]]}, "structure_after_r2scan": {"lattice_angstrom": [[11.506, 0.102, -0.213], [0.102, 11.457, -0.007], [-0.213, -0.007, 11.618]], "sites_fractional": [["O", 0.6798, 0.8908, 0.1958], ["Be", 0.645, 0.2092, 0.4466], ["O", 0.5645, 0.1171, 0.3635], ["O", 0.4538, 0.9763, 0.5041], ["O", 0.0148, 0.7034, 0.1134], ["O", 0.5948, 0.5567, 0.5058], ["O", 0.9985, 0.8626, 0.7356], ["Be", 0.6879, 0.6233, 0.4164], ["O", 0.7466, 0.367, 0.6088], ["O", 0.6171, 0.697, 0.306], ["O", 0.9716, 0.3271, 0.3596], ["O", 0.7333, 0.6379, 0.8961], ["O", 0.7389, 0.3721, 0.1994], ["Be", 0.6435, 0.4201, 0.5262], ["O", 0.4303, 0.7049, 0.4351], ["O", 0.0791, 0.3375, 0.1594], ["Be", 0.0713, 0.7942, 0.6381], ["O", 0.7687, 0.1236, 0.1814], ["Be", 0.5136, 0.7655, 0.3512], ["O", 0.756, 0.2453, 0.3775], ["O", 0.1332, 0.1074, 0.6935], ["Be", 0.6113, 0.6094, 0.9667], ["Be", 0.0007, 0.1015, 0.9847], ["O", 0.2303, 0.5551, 0.7973], ["O", 0.2351, 0.0692, 0.4852], ["Be", 0.2775, 0.8373, 0.7399], ["Be", 0.9502, 0.0156, 0.3946], ["Be", 0.9869, 0.6336, 0.2173], ["Be", 0.7432, 0.0218, 0.5442], ["Be", 0.7201, 0.3075, 0.8543], ["O", 0.5962, 0.4731, 0.0164], ["Be", 0.2313, 0.0318, 0.7596], ["Be", 0.5169, 0.4703, 0.8869], ["Be", 0.4497, 0.9054, 0.7562], ["O", 0.8491, 0.9376, 0.5691], ["O", 0.1025, 0.8516, 0.5053], ["O", 0.7894, 0.9702, 0.777], ["O", 0.9475, 0.504, 0.229], ["Be", 0.7435, 0.2355, 0.2473], ["O", 0.8507, 0.0806, 0.9687], ["O", 0.1064, 0.7426, 0.9069], ["Be", 0.0141, 0.9985, 0.2016], ["Si", 0.6891, 0.7475, 0.1939], ["Be", 0.8821, 0.9263, 0.6941], ["Be", 0.854, 0.6705, 0.3519], ["Si", 0.8382, 0.5415, 0.9091], ["Be", 0.6724, 0.9074, 0.7859], ["O", 0.3995, 0.6046, 0.6419], ["O", 0.968, 0.1383, 0.4486], ["O", 0.6417, 0.8659, 0.9105], ["O", 0.5738, 0.8949, 0.6965], ["Be", 0.4381, 0.3548, 0.434], ["Be", 0.8204, 0.4644, 0.27], ["O", 0.9077, 0.9327, 0.151], ["Be", 0.1557, 0.1407, 0.573], ["Be", 0.5317, 0.1777, 0.0449], ["Be", 0.1672, 0.6684, 0.8139], ["O", 0.1312, 0.2719, 0.5331], ["Be", 0.3407, 0.0081, 0.5579], ["O", 0.08, 0.1812, 0.9155], ["O", 0.2001, 0.9172, 0.8257], ["Be", 0.1462, 0.1973, 0.7976], ["Si", 0.7113, 0.3993, 0.0626], ["Be", 0.5476, 0.9172, 0.1875], ["O", 0.175, 0.3351, 0.7519], ["O", 0.9662, 0.5858, 0.9039], ["O", 0.189, 0.7327, 0.6927], ["Si", 0.5511, 0.9586, 0.9696], ["O", 0.565, 0.3297, 0.472], ["O", 0.3762, 0.257, 0.3656], ["O", 0.0021, 0.6858, 0.5694], ["O", 0.4796, 0.9182, 0.0776], ["Be", 0.2077, 0.1604, 0.9673], ["Be", 0.7946, 0.9867, 0.2272], ["Be", 0.7287, 0.7634, 0.9622], ["Be", 0.5481, 0.9897, 0.4091], ["O", 0.6542, 0.9297, 0.4815], ["O", 0.2436, 0.1867, 0.0909], ["Si", 0.1347, 0.2061, 0.1696], ["Be", 0.2629, 0.4272, 0.8104], ["O", 0.4415, 0.1937, 0.726], ["Si", 0.4758, 0.29, 0.8174], ["O", 0.377, 0.4798, 0.4534], ["Si", 0.0468, 0.4095, 0.2744], ["Be", 0.5586, 0.9266, 0.5742], ["Si", 0.1147, 0.3774, 0.6275], ["Be", 0.7496, 0.1352, 0.0465], ["O", 0.5046, 0.213, 0.1672], ["O", 0.8322, 0.9615, 0.3577], ["O", 0.0593, 0.9756, 0.3244], ["O", 0.5952, 0.3645, 0.8156], ["Si", 0.0754, 0.8751, 0.8601], ["Be", 0.2508, 0.5924, 0.6666], ["Be", 0.0645, 0.2291, 0.411], ["Be", 0.4435, 0.6642, 0.7734], ["O", 0.6421, 0.7029, 0.0708], ["O", 0.6221, 0.0749, 0.0128], ["O", 0.7191, 0.2759, 0.9934], ["Si", 0.0764, 0.7192, 0.4565], ["Be", 0.406, 0.1185, 0.8422], ["O", 0.8252, 0.717, 0.2199], ["O", 0.038, 0.1088, 0.1277], ["Be", 0.2254, 0.51, 0.4465], ["O", 0.7847, 0.5461, 0.3648], ["Be", 0.0195, 0.6759, 0.9845], ["O", 0.3943, 0.7851, 0.784], ["O", 0.9951, 0.687, 0.3465], ["Be", 0.2997, 0.7488, 0.4138], ["Si", 0.4545, 0.1696, 0.2843], ["O", 0.2716, 0.1291, 0.8561], ["O", 0.5138, 0.6014, 0.8668], ["O", 0.4646, 0.995, 0.862], ["O", 0.207, 0.6594, 0.4438], ["O", 0.7926, 0.731, 0.461], ["Be", 0.8026, 0.0889, 0.8399], ["O", 0.7643, 0.2041, 0.7798], ["Be", 0.8899, 0.9421, 0.0088], ["O", 0.4666, 0.2142, 0.9353], ["O", 0.156, 0.1951, 0.3114], ["Be", 0.8826, 0.235, 0.4074], ["Be", 0.7893, 0.8758, 0.4555], ["O", 0.9758, 0.4033, 0.644], ["O", 0.8475, 0.8115, 0.9969], ["O", 0.3524, 0.069, 0.2848], ["Be", 0.7322, 0.2307, 0.6531], ["Si", 0.4535, 0.5838, 0.5153], ["Si", 0.8455, 0.4496, 0.6746], ["O", 0.1535, 0.4627, 0.3445], ["O", 0.8181, 0.4322, 0.8136], ["O", 0.2695, 0.8664, 0.3629], ["O", 0.392, 0.4039, 0.8422], ["O", 0.0173, 0.9565, 0.9534], ["O", 0.8209, 0.4771, 0.031], ["O", 0.8188, 0.581, 0.6404], ["Be", 0.1592, 0.9388, 0.4105], ["O", 0.6973, 0.1438, 0.5621], ["Be", 0.906, 0.7926, 0.1221], ["Be", 0.8675, 0.6697, 0.5635], ["Be", 0.3631, 0.9404, 0.3153], ["O", 0.3268, 0.9617, 0.6795], ["Be", 0.2715, 0.1487, 0.3714], ["O", 0.4905, 0.891, 0.3053], ["O", 0.1873, 0.4904, 0.5828]]}, "run_times": ["r²SCAN and HSE06 on the channel's crystal in our DFT code (4 atoms): 11 s on 16 vCPUs (Intel Xeon).", "melt, quench and vibrations of the glass with PET-MAD, 6 runs (143 atoms): 2,353 to 3,556 s each on 4 vCPUs (AMD EPYC).", "r²SCAN relaxation of the glass in our DFT code, 6 runs (143 atoms): 131 to 321 s each on 16 vCPUs (AMD EPYC, Intel Xeon).", "levels of the glass in our DFT code, once with HSE06 and twice with dielectric-dependent PBE0, 6 runs (143 atoms): 154 to 404 s each on 16 vCPUs (AMD EPYC, Intel Xeon).", "melt and quench of the insulator on the channel with PET-MAD, 10 runs (320 atoms): 1,354 to 3,474 s each on 16 vCPUs (AMD EPYC).", "r²SCAN relaxation of the stack in our DFT code, 10 runs (410 atoms): 277 to 821 s each on 16 vCPUs (AMD EPYC, Intel Xeon)."]}